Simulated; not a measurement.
{"material": "amorphous SiO₂/largely crystalline HfO₂ with an oxide layer of 50% Mo and 50% Pm", "family": "dipole layers between amorphous silica and largely crystalline hafnia", "design": {"dopant": "Mo", "codopant": "Pm", "share": 50}, "added_cations_1e14_per_cm2": {"Mo": 3.63, "Pm": 3.63}, "method": "Learned potentials made this structure. NEP89 quenched the two films, and PET-MAD relaxed them, and then, with every mass set to 25 u, melted the middle of the stack at 5000 K, held it at 3200 K for 4.5 ps, cooled it to 1400 K in 9 ps and then to 100 K, and relaxed it. r²SCAN in our DFT code at 500 eV (PAW, Γ point, dipole correction) then relaxed it for up to 12 steps, towards 0.12 eV/Å. Atoms tagged 0 stayed where the potentials put them, and those tagged 2 moved as one body. The undoped stacks' and crystalline oxides' values were calculated beforehand in our DFT code, with the same PAW files. A threshold shift is the vacuum step of a blank, which is the same stack with a layer of HfO₂, less this stack's. The learned potential is poor for open 4f shells, so it melted La in place of Pm, and only the DFT relaxation tells the two apart. There Pm is trivalent, with its 4f electrons held in the core, so their levels are left out of the gap.", "check_against_measurements": "This method missed its check: for six elements, differences between mean shifts were 0.32 V off, where 0.25 was allowed and predicting no change gives 0.44. That supports a large change's direction, and not its size. The other quantities are unchecked. No measured shift was compared for Mo. No measured shift was compared for Pm.", "limits": "There is no silicon channel, gate metal or fixed charge, and the layer was put at the interface by hand. The potentials have no explicit long-range electrostatics. PET-MAD's energies favour large dipoles more than r²SCAN's do, so it probably exaggerates differences between layers. The slab's free faces can set its gap. The melt's height is fixed by an assumed volume for each oxide, which the added thickness mostly repeats.", "note": "This is one small glass. Its step scatters from glass to glass by 0.6 to 1.2 V, depending on the layer, so only the mean of many is a prediction. A state's shares are as our DFT code divides it among the atoms, and another division would give other shares.", "caution": "Some of these results are doubtful; see the notes after them.", "zero_of_the_shifts": "The blank only adds HfO₂ to HfO₂, which should shift nothing, yet its vacuum step lies 0.26 ± 0.05 V from that of the stack with no layer, for an unknown cause. So the zero of these shifts is unsure by about that much, and those from the blank were mostly more negative than the measured ones.", "threshold_shift_of_all_cells_V": {"mean": -0.366, "standard_error": 0.074, "cells": 124, "mean_from_the_stack_with_no_layer": -0.095}, "r2SCAN": {"vacuum_step_hafnia_less_silica_eV": 0.032, "slab_gap_eV": 2.787, "highest_filled_state_shares": {"O": 0.95, "Si": 0.0, "Hf": 0.05, "Pm": 0.0, "Mo": 0.0}, "lowest_empty_state_shares": {"O": 0.39, "Si": 0.0, "Hf": 0.02, "Pm": 0.05, "Mo": 0.54}, "threshold_shift_V": -1.937, "largest_force_left_eV_per_angstrom": 0.399, "dopants": {"Mo": {"effective_coordination_number": 3.87, "oxygen_bond_angstrom": 1.772, "share_of_its_oxygens_on_Si": 0.06, "share_of_its_oxygens_on_Hf": 0.29}, "Pm": {"effective_coordination_number": 5.34, "oxygen_bond_angstrom": 2.347, "share_of_its_oxygens_on_Si": 0.17, "share_of_its_oxygens_on_Hf": 0.43}}, "Si_O_Si_bridges": 46, "oxygens_on_one_Si": 4, "O_O_bonds": 0}, "structure_from_the_learned_potentials": {"cell_angstrom": [10.5, 10.5, 30.0], "elements": "O O O O O Si O Si O O O O Si O Si O Si O Si O O O O Si O Si Si Si O Si O O O Si O Si Si O Si Si O O Si O O Si O Si O O O O O O O Si Si O O O O Si O O O O O O Si O O Si O Hf O O O O Hf Hf O O Hf O O Hf O O Hf O Hf O O O O O Hf O Hf O O O O O O O Hf O O O Hf Hf Hf O O Hf O Hf Hf O O O Hf Hf Hf O O O O O O Hf Hf Hf O O Hf O O O O O O Hf O O O O Pm O Mo O O O O Pm O O O O Mo O Mo O O Pm Mo O Pm O", "tags": "00010111010101100110000000010110111000000010110111001100010111111011110112222121121122112121222212112222122121122112121222111122211211121111121211111111111111111111111111", "positions_angstrom": [[1.98, 3.914, 7.834], [7.871, 2.614, 7.952], [5.545, 5.747, 6.456], [5.318, 8.11, 10.269], [4.013, 0.08, 5.876], [2.522, 2.301, 11.305], [3.639, 5.721, 10.185], [0.788, 4.749, 11.575], [9.98, 6.447, 5.074], [5.914, 2.438, 11.777], [4.756, 4.007, 8.223], [5.668, 0.928, 13.826], [0.583, 4.335, 8.563], [7.245, 9.731, 9.45], [4.171, 8.834, 11.129], [0.914, 9.46, 8.813], [7.845, 2.907, 6.337], [1.285, 3.228, 11.846], [2.107, 10.438, 9.392], [8.814, 4.104, 5.816], [8.344, 1.584, 5.501], [6.611, 7.559, 8.133], [1.002, 4.284, 5.42], [5.262, 9.753, 6.492], [1.362, 9.98, 6.3], [8.335, 0.04, 6.024], [10.143, 5.045, 5.914], [8.315, 10.157, 10.588], [5.351, 8.254, 5.868], [5.662, 4.873, 13.714], [9.321, 8.981, 10.987], [2.798, 0.661, 8.127], [9.962, 5.189, 12.33], [6.226, 10.234, 12.883], [3.44, 1.865, 12.57], [9.176, 7.733, 5.712], [5.084, 4.227, 6.654], [10.095, 8.07, 7.009], [2.203, 3.553, 6.246], [0.196, 9.522, 7.365], [6.27, 3.27, 6.086], [4.989, 9.603, 8.079], [4.955, 2.166, 13.083], [9.394, 0.018, 7.279], [9.001, 0.994, 9.953], [4.421, 4.352, 9.738], [2.123, 1.965, 5.941], [3.438, 6.146, 11.743], [7.455, 0.052, 11.917], [4.531, 5.46, 12.676], [6.756, 10.362, 6.363], [8.835, 9.25, 5.095], [3.43, 7.733, 12.043], [4.882, 9.935, 12.022], [10.26, 2.956, 8.736], [2.582, 0.539, 6.528], [6.294, 7.138, 6.586], [3.05, 9.411, 10.168], [7.734, 7.048, 5.905], [0.638, 1.832, 14.73], [8.19, 3.339, 10.55], [6.818, 3.713, 11.334], [7.02, 4.548, 12.759], [1.908, 5.795, 12.18], [1.803, 1.092, 10.501], [10.331, 5.324, 7.517], [5.896, 4.575, 10.36], [0.75, 5.065, 9.982], [8.804, 2.449, 9.283], [3.501, 3.156, 10.337], [3.7, 4.014, 5.838], [6.053, 8.776, 8.999], [5.318, 5.982, 17.513], [1.863, 7.298, 23.398], [5.361, 0.615, 24.926], [0.113, 0.928, 23.1], [5.36, 3.422, 24.864], [1.821, 4.792, 21.087], [8.864, 2.047, 23.393], [5.339, 0.958, 19.703], [2.293, 3.303, 16.837], [1.861, 0.615, 24.921], [3.632, 3.675, 20.774], [3.638, 10.269, 19.247], [5.364, 8.675, 24.872], [5.364, 7.299, 23.403], [6.787, 10.113, 19.11], [8.832, 9.98, 20.703], [3.614, 9.963, 24.498], [1.909, 7.54, 21.265], [0.114, 9.965, 24.496], [3.546, 7.502, 19.237], [3.612, 0.929, 23.106], [8.863, 5.862, 24.923], [5.358, 5.861, 24.926], [7.117, 8.707, 22.921], [2.012, 0.92, 19.705], [0.112, 6.181, 23.104], [0.079, 3.596, 20.844], [5.293, 7.529, 21.219], [1.861, 5.861, 24.919], [3.612, 6.182, 23.103], [1.859, 3.422, 24.859], [7.112, 6.183, 23.111], [3.654, 2.255, 19.365], [3.606, 3.451, 22.909], [0.11, 4.711, 24.488], [5.349, 10.062, 21.174], [0.112, 8.702, 22.918], [0.088, 4.908, 19.231], [1.84, 6.252, 19.663], [3.609, 4.712, 24.49], [5.361, 2.047, 23.397], [8.939, 2.318, 21.101], [7.456, 4.92, 18.766], [7.114, 9.965, 24.502], [5.401, 2.289, 21.288], [1.861, 2.047, 23.39], [7.096, 8.904, 20.75], [1.866, 8.673, 24.867], [8.861, 3.423, 24.862], [0.108, 3.453, 22.905], [7.209, 5.654, 16.836], [5.257, 6.28, 19.528], [0.108, 8.994, 20.767], [9.655, 0.004, 16.437], [7.111, 3.456, 22.911], [7.113, 0.932, 23.112], [8.864, 8.674, 24.875], [6.9, 2.247, 19.177], [1.359, 7.775, 15.955], [7.111, 4.712, 24.495], [7.196, 3.563, 20.659], [3.628, 8.885, 20.804], [9.992, 3.352, 16.698], [8.867, 0.616, 24.923], [8.906, 6.303, 19.593], [1.814, 2.262, 21.268], [3.502, 5.035, 19.26], [8.861, 7.537, 21.266], [0.13, 7.501, 19.381], [3.621, 8.705, 22.916], [5.49, 4.754, 20.809], [8.864, 7.301, 23.403], [5.688, 5.832, 14.978], [9.475, 7.276, 14.615], [8.836, 4.841, 20.994], [0.399, 10.345, 19.179], [10.398, 7.781, 12.476], [5.014, 3.42, 14.096], [0.008, 6.672, 15.924], [0.61, 5.214, 15.112], [1.495, 5.712, 17.487], [9.239, 6.354, 17.265], [4.468, 8.422, 15.94], [3.52, 6.233, 16.264], [0.681, 2.529, 19.0], [0.157, 9.649, 13.713], [7.238, 7.724, 16.417], [6.436, 10.404, 16.435], [10.043, 0.478, 14.784], [7.108, 7.367, 19.364], [6.148, 8.904, 15.708], [6.596, 9.001, 13.872], [8.625, 1.3, 14.111], [9.335, 3.641, 14.197], [0.87, 3.833, 17.617], [1.919, 10.051, 21.176], [8.762, 0.782, 18.711], [7.8, 4.365, 15.54]]}, "structure_after_r2SCAN": {"cell_angstrom": [10.5, 10.5, 30.0], "elements": "O O O O O Si O Si O O O O Si O Si O Si O Si O O O O Si O Si Si Si O Si O O O Si O Si Si O Si Si O O Si O O Si O Si O O O O O O O Si Si O O O O Si O O O O O O Si O O Si O Hf O O O O Hf Hf O O Hf O O Hf O O Hf O Hf O O O O O Hf O Hf O O O O O O O Hf O O O Hf Hf Hf O O Hf O Hf Hf O O O Hf Hf Hf O O O O O O Hf Hf Hf O O Hf O O O O O O Hf O O O O Pm O Mo O O O O Pm O O O O Mo O Mo O O Pm Mo O Pm O", "tags": "00010111010101100110000000010110111000000010110111001100010111111011110112222121121122112121222212112222122121122112121222111122211211121111121211111111111111111111111111", "positions_angstrom": [[1.98, 3.914, 7.834], [7.871, 2.614, 7.952], [5.545, 5.747, 6.456], [5.346, 8.119, 10.264], [4.013, 0.08, 5.876], [2.636, 2.298, 11.34], [3.598, 5.728, 10.13], [0.809, 4.742, 11.578], [9.98, 6.447, 5.074], [6.031, 2.482, 11.805], [4.756, 4.007, 8.223], [5.812, 0.926, 13.857], [0.583, 4.335, 8.563], [7.262, 9.738, 9.456], [4.231, 8.836, 11.17], [0.914, 9.46, 8.813], [7.845, 2.907, 6.337], [1.43, 3.278, 11.897], [2.13, 10.434, 9.421], [8.814, 4.104, 5.816], [8.344, 1.584, 5.501], [6.611, 7.559, 8.133], [1.002, 4.284, 5.42], [5.262, 9.753, 6.492], [1.362, 9.98, 6.3], [8.335, 0.04, 6.024], [10.143, 5.045, 5.914], [8.344, 10.145, 10.603], [5.351, 8.254, 5.868], [5.591, 4.942, 13.601], [9.31, 8.932, 10.998], [2.798, 0.661, 8.127], [10.005, 5.032, 12.432], [6.337, 10.2, 12.94], [3.588, 1.869, 12.575], [9.176, 7.733, 5.712], [5.084, 4.227, 6.654], [10.095, 8.07, 7.009], [2.203, 3.553, 6.246], [0.196, 9.522, 7.365], [6.27, 3.27, 6.086], [4.989, 9.603, 8.079], [5.099, 2.183, 13.126], [9.394, 0.018, 7.279], [9.014, 0.995, 9.956], [4.431, 4.369, 9.735], [2.123, 1.965, 5.941], [3.387, 6.152, 11.693], [7.522, 0.086, 11.936], [4.32, 5.217, 12.575], [6.756, 10.362, 6.363], [8.835, 9.25, 5.095], [3.563, 7.698, 12.08], [4.982, 9.883, 12.098], [10.26, 2.956, 8.736], [2.582, 0.539, 6.528], [6.294, 7.138, 6.586], [3.089, 9.421, 10.213], [7.734, 7.048, 5.905], [1.233, 1.527, 14.414], [8.214, 3.39, 10.518], [6.853, 3.796, 11.323], [6.952, 4.753, 12.65], [1.794, 5.982, 12.047], [1.868, 1.105, 10.535], [10.331, 5.324, 7.517], [5.918, 4.596, 10.298], [0.698, 5.041, 9.99], [8.806, 2.454, 9.29], [3.558, 3.14, 10.319], [3.7, 4.014, 5.838], [6.07, 8.788, 9.0], [6.214, 5.304, 17.408], [2.884, 6.357, 23.286], [6.381, -0.326, 24.813], [1.133, -0.013, 22.987], [6.38, 2.481, 24.751], [2.817, 3.861, 21.004], [9.884, 1.107, 23.281], [6.355, 0.085, 19.554], [2.992, 2.18, 16.609], [2.881, -0.326, 24.808], [4.646, 2.748, 20.693], [4.648, 9.399, 19.124], [6.385, 7.734, 24.759], [6.385, 6.358, 23.29], [7.844, 9.282, 18.995], [9.847, 9.088, 20.64], [4.634, 9.022, 24.385], [2.969, 6.627, 21.169], [1.135, 9.024, 24.383], [4.49, 6.665, 19.046], [4.633, -0.012, 22.993], [9.884, 4.922, 24.811], [6.379, 4.92, 24.813], [8.138, 7.766, 22.808], [3.006, 0.051, 19.539], [1.133, 5.24, 22.991], [1.087, 2.698, 20.721], [6.307, 6.61, 21.064], [2.882, 4.92, 24.806], [4.633, 5.241, 22.991], [2.88, 2.481, 24.746], [8.133, 5.242, 22.998], [4.659, 1.397, 19.225], [4.627, 2.51, 22.796], [1.131, 3.77, 24.375], [6.36, 9.158, 21.023], [1.133, 7.761, 22.805], [1.091, 4.093, 19.154], [2.841, 5.329, 19.616], [4.63, 3.771, 24.377], [6.382, 1.106, 23.284], [9.961, 1.388, 20.96], [8.309, 4.196, 18.748], [8.135, 9.024, 24.389], [6.398, 1.355, 21.171], [2.882, 1.106, 23.277], [8.106, 8.037, 20.619], [2.887, 7.732, 24.754], [9.882, 2.482, 24.75], [1.128, 2.512, 22.792], [8.128, 5.318, 16.946], [6.307, 5.317, 19.465], [1.135, 8.136, 20.668], [10.514, -0.243, 16.397], [8.132, 2.515, 22.798], [8.134, -0.008, 22.999], [9.885, 7.733, 24.763], [7.918, 1.42, 19.084], [2.191, 7.262, 16.097], [8.132, 3.772, 24.382], [8.193, 2.676, 20.595], [4.636, 8.002, 20.674], [10.832, 2.943, 16.548], [9.888, -0.325, 24.81], [9.932, 5.439, 19.55], [2.82, 1.34, 21.128], [4.562, 4.191, 19.273], [9.843, 6.636, 21.164], [1.172, 6.632, 19.33], [4.642, 7.764, 22.803], [6.507, 3.83, 20.791], [9.885, 6.36, 23.291], [5.609, 6.036, 14.726], [10.216, 7.117, 14.73], [9.839, 3.924, 20.893], [1.38, 9.481, 19.071], [10.284, 7.603, 12.471], [5.185, 3.444, 14.127], [0.774, 6.28, 15.848], [1.226, 4.89, 14.884], [2.601, 4.795, 17.359], [10.184, 5.831, 17.271], [5.21, 8.424, 16.343], [4.337, 6.252, 16.639], [1.579, 1.697, 18.848], [0.426, 9.411, 13.528], [7.882, 7.311, 16.236], [7.406, 10.096, 16.413], [10.592, 0.248, 14.704], [8.149, 6.575, 19.157], [6.831, 8.652, 15.74], [6.826, 8.951, 13.863], [9.122, 1.143, 14.278], [10.015, 3.353, 14.235], [1.814, 3.047, 17.445], [2.943, 9.165, 21.026], [9.782, -0.005, 18.786], [8.47, 4.317, 15.376]]}, "notes_on_the_results": {"known_limit": "Where our DFT code holds a lanthanide's 4f shell in the core, it uses pslibrary's PAW files with an added f projector. That projector was set by agreement with VASP, so a repeat in VASP isn't wholly independent. "}, "run_times": ["melt and quench of 2 cells with the learned potential PET-MAD, 64 runs (170 atoms): 2,472 to 7,018 s each on 4 vCPUs (AMD EPYC, Intel Xeon).", "r²SCAN relaxation in our DFT code, 126 runs (170 atoms): 130 to 1,284 s each on 16 vCPUs (AMD EPYC, Intel Xeon).", "HSE06 single point in our DFT code, 4 runs (170 atoms): 498 to 1,972 s each on 16 vCPUs (AMD EPYC, Intel Xeon)."]}